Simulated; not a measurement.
{"formula": "Cu3NbTe3S", "space_group": "R3m", "property": "effective masses", "method": {"name": "r²SCAN+rVV10 without spin–orbit coupling or phonons, as the bare bands' conductivity masses, averaged over each edge's carriers at 300 K", "program": "The DFT code and BoltzTraP2 26.3.1", "known_error": "In our tests against HSE06 with spin–orbit coupling, r²SCAN's mean masses were 8% off for the electrons of 12 semiconductors and 13% off for the holes of nine, which were mostly too light."}, "notes": ["A carrier's mass is the harmonic mean over directions.", "The distance to the next band is the least at one k-point, among the states within 0.1 eV of the edge.", "Spin–orbit coupling on its heavy atoms can change the masses markedly.", "Coordinates of k are in the reciprocal axes of the conventional cell.", "The remaining notes are on the crystal's structure and ground state.", "r²SCAN+rVV10 puts Cu's and Ag's filled d levels too high, so such a compound's gap is typically 0.6 to 1.1 eV too narrow, and can close."], "values": {"electron_mass_mₑ": 1.0, "electron_masses_by_direction_mₑ": {"in the ab plane": 0.99, "along c": 1.2}, "electron_density_of_states_mass_mₑ": 2.3, "effective_density_of_conduction_states_at_300_K_per_cm3": 9e+19, "conduction_bottom_at": "zone-boundary point k = (0.5, 0, 0.5)", "distance_to_the_next_conduction_band_eV": 0.38, "hole_mass_mₑ": 0.43, "hole_masses_by_direction_mₑ": {"in the ab plane": 0.35, "along c": 0.77}, "hole_density_of_states_mass_mₑ": 0.43, "effective_density_of_valence_states_at_300_K_per_cm3": 7e+18, "valence_top_at": "zone-boundary point k = (0, 0, 1.5)", "distance_to_the_next_valence_band_eV": 0.17}, "structure": {"cell": {"a": 8.12, "c": 10.241}, "sites": [["Cu", "9b", 0.1605, 0.8395, 0], ["Nb", "3a", 0, 0, 0.1706], ["Te", "9b", 0.1777, 0.8223, 0.2547], ["S", "3a", 0, 0, 0.9445]], "relaxed_in": "r²SCAN+rVV10", "starting_structure": "a calculated one, made by putting other elements into a structure from the Materials Project or the Crystallography Open Database and relaxing it with the learned potential PET-OMat"}, "ground_state": {"method": "r²SCAN+rVV10", "program": "dft", "energy_above_hull_meV_per_atom": 22, "magnetic_order": "none"}, "run_times": {"this_property": ["r²SCAN+rVV10 single point with band energies, 2 runs (8 atoms, 54 k-points): 11 s (bands at 39 k-points) and 24 s (bands at 38 k-points) on 4 vCPUs (AMD EPYC).", "r²SCAN+rVV10 single point with band energies, 4 runs (8 atoms, 54 k-points): from 12 s to 20 s (both of those: bands at 320 k-points) on 16 vCPUs (AMD EPYC), summing to 69 s.", "BoltzTraP2, band interpolation and Boltzmann transport (8 atoms, 6 bands, 515 irreducible k-points): 19 s on 4 vCPUs (AMD EPYC).", "Together these used 22 vCPU-minutes."]}}